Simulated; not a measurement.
{"formula": "BiMg2MnO6", "space_group": "R3", "property": "surface energy and band edges", "of": {"face": "(2 -1 -1 3)", "terminations": ["Bi, with 2 O at 0.66 Å beneath it as cut", "Mg, with O at 0.49 Å beneath it as cut"]}, "method": {"name": "r²SCAN on a slab, with HSE06 for the band edges that are marked so", "program": "dft", "known_error": "Magnets with a gap are untested, and on ten faces of other crystals ionisation energies were on average 0.8 eV too low in r²SCAN and 0.4 eV off in HSE06, and up to 1.7 and 1.1 too low."}, "notes": ["The slab was started in the crystal's magnetic order, and no other was tried at the face.", "The band edges given are the crystal's own.", "The surface stress is rough: in our test on one face of a metal, it went from 0.8 to 1.9 N/m with the mesh and the thickness.", "The moments are sizes, for each element's outermost atoms, however deep those lie. Each is within a sphere whose radius is about 0.4 of its atom's shortest bond, so a change in that bond at the face changes the value by that alone.", "The slab's two sides differ, so its energy and stress are their means, and any pair of numbers is in the order of the terminations.", "The slab's atoms weren't shaken in DFT, so any distortion that orders the orbitals at the face may have been missed. In our tests with a U on six faces whose ions have a choice of orbitals, shaking lowered two surface energies, by 12 and 23%.", "The slab is bare and stoichiometric. A learned potential (PET-OMat) chose its cut and starting positions, from which r²SCAN relaxed it, with its middle held. A reconstruction may have been missed.", "The remaining notes are on the crystal's structure and ground state.", "r²SCAN can choose the wrong magnetic order, or give one to a crystal that really has none."], "caution": "Some of these results are doubtful; see the notes after them.", "structure": {"cell": {"a": 5.214, "c": 14.019}, "sites": [["Bi", "3a", 0, 0, 0], ["Mg", "3a", 0, 0, 0.2105], ["Mg", "3a", 0, 0, 0.7215], ["Mn", "3a", 0, 0, 0.5149], ["O", "9b", -0.0039, 0.6409, 0.7842], ["O", "9b", 0.0679, 0.3751, 0.2739]], "relaxed_in": "r²SCAN", "starting_structure": "a calculated one from the Alexandria database", "slab": {"atoms": 80, "thickness_A": 18.2, "surface_cell": {"a": 5.56, "b": 9.03, "gamma": 74.3}}}, "values": {"mean_surface_energy_J_per_m2": 0.87, "ionisation_energy_eV": [4.15, 5.78], "electron_affinity_eV": [4.02, 5.65], "ionisation_energy_hse06_eV": [4.55, 6.1], "electron_affinity_hse06_eV": [3.86, 5.41], "work_function_eV": [3.94, 5.57], "mean_tensile_surface_stress_averaged_over_directions_N_per_m": 0.2, "outer_atoms_move_out_from_slab_middle_A": [{"Bi": 0.01}, {"Mg": -0.96}], "moment_within_spheres_of_topmost_atoms_μB": [{"Mn": 2.4}, {"Mn": 2.17}], "their_moment_within_spheres_in_the_crystal_μB": [{"Mn": 2.41}, {"Mn": 2.41}]}, "ground_state": {"method": "r²SCAN", "program": "dft", "energy_above_hull_meV_per_atom": 104, "magnetic_order": "ferromagnetic"}, "notes_on_the_results": {"notes": ["Relaxing forms new Mg–O bonds of 1.99 Å in place of severed ones.", "It moves Mg atoms by up to 1.4 Å, so the values are of a face that has rearranged, and may no longer end as it was cut.", "The slab has no gap. That may be because its faces have states of their own or charge passes between them, but also because its d or f electrons have filled other orbitals than in the crystal, so all its values are doubtful.", "HSE06 was run on a mesh that is coarse for a slab with no gap, so its band edges are less sure.", "The cut breaks 10.3 Mg–O (2.01 to 2.17 Å), 6.2 Bi–O (2.16 to 2.36 Å) and 4.1 Mn–O (1.89 to 1.95 Å) bonds per nm², for the two new faces together.", "In r²SCAN+U (U = 1.7 eV on Mn) the crystal has a gap of 0.09 eV. Here it's relaxed and cut without the U, which our slabs keep only for closed shells, or for magnets with a clear gap. The slab's d or f electrons may still have settled in other orbitals than the crystal's, which isn't checked directly.", "The values leave out spin–orbit coupling, which takes the crystal's gap from 0.13 to 0.12 eV, and can move both band edges.", "The remaining notes are on the crystal's structure and ground state.", "Without a U, the gap in r²SCAN of a compound with moments on an open d shell can be several times too narrow."]}, "run_times": {"this_property": ["The learned potential PET-OMat, first guess at the structure, which DFT may not use (10 atoms): 9 s on 4 vCPUs (AMD EPYC).", "The learned potential PET-OMat, screening and relaxations of candidate slabs, 4 runs (at most 96 atoms): from 45 s (1 face) to 3.5 min (14 faces) on 16 vCPUs, summing to 7.2 min.", "r²SCAN single point, 25 runs (spin-polarised): from 18 s (30 atoms, 16 k-points, cell with vacuum) to 23 min (120 atoms, 44 k-points, cell with vacuum) on 16 vCPUs (Intel Xeon), summing to 1.9 h.", "r²SCAN single point, 4 runs (10 atoms, spin-polarised): from 95 s (288 k-points) to 1.9 min (360 k-points) on 4 vCPUs (Intel Xeon), summing to 7.2 min.", "r²SCAN relaxation in a fixed cell, 9 runs (spin-polarised, cell with vacuum): from 25 s (30 atoms, 25 k-points, 7 steps) to 19 min (80 atoms, 28 k-points, 9 steps) on 16 vCPUs (Intel Xeon), summing to 37 min.", "HSE06 single point with band energies, 2 runs (10 atoms, 4×4×4 k-mesh, bands at 2 k-points, spin-polarised): 37 to 53 s each on 16 vCPUs (Intel Xeon).", "PBEsol+U single point, 6 runs (10 atoms, 25 k-points, spin-polarised): 6 to 19 s each on 4 vCPUs (Intel Xeon), summing to 70 s.", "PBEsol+U search for the lowest filling of the orbitals (10 atoms, 25 k-points, spin-polarised, light settings): 4 s on 4 vCPUs (Intel Xeon).", "r²SCAN single point with band energies, 2 runs (10 atoms, bands at 1 k-point, spin-polarised): 17 s (4×4×4 k-mesh) and 30 s (196 k-points) on 4 vCPUs (Intel Xeon).", "r²SCAN single point with band energies (50 atoms, 110 k-points, bands at 38 k-points, spin-polarised, cell with vacuum): 10 min on 16 vCPUs (Intel Xeon).", "HSE06 single point, 3 runs (spin-polarised, cell with vacuum): from 99 s (30 atoms, 16 k-points) to 7.2 min (50 atoms, 12 k-points) on 16 vCPUs, summing to 13 min.", "Together these used 50 vCPU-hours.", "These runs were for 5 cuts of its faces together."]}}